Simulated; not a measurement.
{"step": "Al(CH3)F* → Al(CH3)* + F*", "face": "Ni₂Al₃(10-11)", "about": "Part of a network of reactions for the thermal atomic layer deposition of Ni2Al3 on itself. The slab was cut from the crystal at rev-vdW-DF2's lattice (a = 4.023, c = 4.895 Å), and is 8.5 Å thick, with its lowest 56% of atoms held and Al outermost. In rev-vdW-DF2 it had the lowest surface energy of 27 endings of 9 low-index faces that aren't polar, each in its smallest cell, at chemical potentials midway between those of the film's equilibria with its two neighbouring solids. In rev-vdW-DF2's tests of this slab with Cl, CO and an adatom, a finer k-mesh than the energies' moved an energy of adsorption by up to 0.01 eV (0.9%), a wider cell (where the site was the same) by 0.01 eV (0.9%), and more held layers by 0.04 eV (2.9%), where the percentages are of those energies' mean size.", "method": "Plane-wave PAW DFT in our DFT code. rev-vdW-DF2 made the structures and vibrations, from starts that learned potentials proposed, and r²SCAN+rVV10, optB88-vdW and RPBE are single points on those structures. optB88-vdW is close kin to rev-vdW-DF2, so their agreement shows little, and RPBE has no dispersion, so it binds large fragments too weakly. A star marks what is adsorbed. Each fragment is alone in its cell on a clean face, where a film that grows is crowded and rough. Energies are electronic, with no zero-point energy unless they say so. The slab is Al60Ni30, with its lowest 50 atoms held, in a cell of 1.21 nm² by 27.5 Å, with a dipole correction. Its k-mesh is 2×2 shifted for structures and 3×3 for energies, which are extrapolated from a Gaussian smearing of 0.2 eV. Each energy had a search for lower electronic states. rev-vdW-DF2's also tested for a magnet, and the other methods have spin only where it found one. Wavenumbers are with the slab held still, so by the reduced mass the stretch of a bond to one of its atoms is too low, by up to about half where that atom is much the lighter. Reactants and products are each at their lowest found, and apart, from runs that aren't among those timed here. Atoms count as bonded within 1.22 times the sum of their covalent radii plus 0.1 Å, and hollows of different stacking aren't told apart.", "search": "The learned potential PET-MAD began 18 scans and 40 guesses with the bonds half made, and refined the lowest, which it also tried at 24 other places. Another learned potential climbed from 32 copies of the lowest tops. DFT tried 3 of the lowest paths, and a lower one may exist. Moves between sites and conformers are taken to be faster than the step. One calculator jumped between all these structures, which is the likely cause of any warning on its trajectory's energy.", "known_errors": ["Against 15 barriers of small molecules on Ru, Rh, Ir and NiAl, derived from measurements (three are those of functionals that match molecular beams, one of them RPBE), the mean absolute error was 0.41 eV (46% of the mean size) in rev-vdW-DF2, 0.50 (55%) in r²SCAN+rVV10, 0.35 (39%) in optB88-vdW and 0.16 (18%) in RPBE. On average rev-vdW-DF2 put the 7 from the gas 0.56 eV (77%) too low, the 5 splittings on the surface 0.29 eV (31%) too low and the 3 recombinations 0.28 eV (22%) too high. In rev-vdW-DF2, 29 differences between them of over 0.2 eV (0.87 on average) were 58% off, and 86% had the right sign. So rev-vdW-DF2 missed our pass mark (0.2 eV and 25%, with differences under 50% off and 85% right in sign). RPBE met it. Trends between faces are barely tested. No measured case had a halogen, a precursor or a large ligand, or was on Mo or a silicide.", "In all 26 whole reactions that were checked against tabulated enthalpies (of metal halides, carbonyls and RuO₄), all four methods put the way from the gaseous precursor to the film too far uphill, by a mean 1.6 to 1.9 eV a molecule (47% to 57% of the mean size). Their spread doesn't show this error, and how it's shared among the steps is unknown.", "A random 162 steps were searched again on PET-MAD alone, about three times as hard and from another seed. In rev-vdW-DF2 its top was over 0.1 eV lower (about 14% of a typical barrier) in 24, and that much higher in 11. Only 10 of the lower ones were converged saddles that lead to the products, and those were at most 0.5 eV lower.", "As a test of the program alone, VASP made r²SCAN+rVV10 single points on the same structures for 1099 steps of smaller fragments without spin. Its barriers differed from our DFT code's by a mean 0.004 eV (0.6% of their mean size), and by at most 0.03."], "outcome": "The top is a saddle that was converged on DFT's forces, with a negative curvature along its mode. DFT relaxations from its two sides gave the structures before and after it. Those could stop at 0.05 eV/Å, so either may be a shelf and no true minimum.", "top_above_the_reactants_eV": {"rev-vdW-DF2": 0.37, "r²SCAN+rVV10": 0.52, "optB88-vdW": 0.34, "RPBE": 0.32, "range": "0.20 eV, 52% of their mean size (0.18 eV without RPBE)"}, "reaction_energy_eV": {"rev-vdW-DF2": -0.29, "r²SCAN+rVV10": -0.26, "optB88-vdW": -0.3, "RPBE": -0.35, "range": "0.09 eV, 30% of their mean size (0.04 eV without RPBE)", "signs": "agree"}, "rates": {"about": "By transition-state theory, at kT/h over the highest in free energy of the top and the two sides, with no tunnelling, diffusion or count of equivalent paths. Where two fragments meet, a constant is per site, and is to be multiplied by both coverages. The adsorbate's atoms vibrate harmonically on a rigid slab, with imaginary modes and those under 50 cm⁻¹ raised to that, which understates the entropy of what is loosely bound.", "°C": [200, 300, 400], "forward": {"rev-vdW-DF2_zero_point_change_to_the_top_eV": -0.02, "rev-vdW-DF2_prefactor_over_the_top_at_300_°C_per_s": "1.1e+13", "log10_rate_constant_per_s": {"rev-vdW-DF2": [9.3, 10.0, 10.5], "r²SCAN+rVV10": [7.7, 8.7, 9.4], "optB88-vdW": [9.6, 10.3, 10.7], "RPBE": [9.9, 10.4, 10.9], "range": [2.2, 1.7, 1.5], "range_without_RPBE": [1.9, 1.6, 1.3]}}, "backward": {"rev-vdW-DF2_zero_point_change_to_the_top_eV": -0.01, "rev-vdW-DF2_prefactor_over_the_top_at_300_°C_per_s": "7.7e+12", "log10_rate_constant_per_s": {"rev-vdW-DF2": [6.0, 7.2, 8.1], "r²SCAN+rVV10": [4.7, 6.1, 7.1], "optB88-vdW": [6.2, 7.4, 8.2], "RPBE": [5.9, 7.1, 8.0], "range": [1.5, 1.3, 1.1], "range_without_RPBE": [1.5, 1.3, 1.1]}}}, "in_rev-vdW-DF2": {"apart": {"Al(CH3)F*": "Al to 4 Al; F to 1 Al", "Al(CH3)*": "Al to 4 Al", "F*": "F to 2 Al"}, "along_the_path": {"before": {"eV_against_the_top_on_the_structures_mesh": -0.43, "parting_Al1–F6_Å": 1.87, "bonded": "Al to 4 Al; F to 1 Al"}, "top": {"eV_against_the_top_on_the_structures_mesh": 0.0, "parting_Al1–F6_Å": 2.77, "bonded": "Al to 2 Al; F to 1 Al"}, "after": {"eV_against_the_top_on_the_structures_mesh": -0.59, "parting_Al1–F6_Å": 4.25, "bonded": "Al to 4 Al; F to 1 Al"}}, "at_the_top": {"bonds_to_the_slab_Å": {"Al1–Al(s)": [2.5, 2.6], "F6–Al(s)": [1.73]}, "own_bonds_Å": {"Al1–C2": 1.97, "C2–H3": 1.1, "C2–H4": 1.1, "C2–H5": 1.1}, "bader_charge_e": "not given, as its basins were doubtful", "work_function_eV": {"clean": 3.87, "with_it": 4.1}, "largest_move_of_a_slab_atom_Å": 0.47, "wavenumbers_cm-1": "99i 24 61 80 115 121 164 218 490 618 630 635 1161 1393 1396 2939 3018 3024", "structure_Å": "Al1 0.00 0.00 2.19; C2 -0.02 0.28 4.14; H3 -0.97 -0.07 4.57; H4 0.80 -0.27 4.62; H5 0.10 1.34 4.38; F6 -0.23 -2.75 1.94; Al(s) 1.55 0.21 0.12; Al(s) -1.27 -0.34 0.06; Al(s) -0.49 -3.15 0.27"}}, "run_times": ["a search for a fragment's poses with the learned potential PET-MAD (96 atoms): 636 s on 16 vCPUs (Intel Xeon).", "a search for a step's saddles with the learned potential PET-MAD (96 atoms): 1,054 s on 16 vCPUs (AMD EPYC).", "rev-vdW-DF2 search for a saddle and its ends in our DFT code, with the learned potential PET-MAD choosing the steps, 2 runs (96 atoms): 440 to 1,740 s each on 16 vCPUs (AMD EPYC).", "rev-vdW-DF2 relaxation of a slab in our DFT code (90 atoms): 31 s on 16 vCPUs (AMD EPYC).", "rev-vdW-DF2 single point on a slab in our DFT code, with a search for lower electronic states, 3 runs (90 to 96 atoms): 22 to 587 s each on 16 vCPUs (AMD EPYC, Intel Xeon).", "r²SCAN+rVV10 single point on a slab in our DFT code, with a search for lower electronic states, 2 runs (90 to 96 atoms): 171 to 209 s each on 16 vCPUs (AMD EPYC, Intel Xeon).", "optB88-vdW single point on a slab in our DFT code, with a search for lower electronic states, 2 runs (90 to 96 atoms): 123 to 163 s each on 16 vCPUs (Intel Xeon).", "RPBE single point on a slab in our DFT code, with a search for lower electronic states, 2 runs (90 to 96 atoms): 87 to 205 s each on 16 vCPUs (Intel Xeon).", "searches for saddles and their ends with a learned potential, and not DFT (96 atoms): 17 s on one shared H100.", "rev-vdW-DF2 force constants of an adsorbate by finite differences in our DFT code (96 atoms): 663 s on 16 vCPUs (AMD EPYC)."]}